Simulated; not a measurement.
{"reaction": "InMe2(iBu) → InHMe2 + Me2C=CH2", "what": "β-Hydride elimination from iBu in isobutyldimethylindium, in the gas", "ligands": {"Me": "methyl", "iBu": "isobutyl"}, "about": "Each species is calculated as one uncharged molecule in vacuum, in its lowest form found, whatever its form in a real solid, liquid or vapour. Molecules are chosen to fill series, and some have never been made.", "series": ["β-Hydride elimination from iBu in MMe2(iBu), in the gas", "β-Hydride elimination from X in InMe2X, in the gas", "β-Hydride elimination from iBu in In(iBu)Z2, in the gas"], "method": {"program": "The DFT code, in Gaussian basis sets, with all electrons and scalar relativity (X2C).", "structures": "Shapes, conformers and spins were searched with the learned potential OrbMol-v2. The lowest few of each spin were then relaxed in PBE0-D3(BJ), which also gave the harmonic vibrations. That used x2c-TZVPPall on C and H, and the energies' basis on other atoms.", "energies": "Single points on those structures, each with a search for lower electronic states, in x2c-TZVPPall (quadruple zeta from K on) with added diffuse functions, and with no counterpoise correction. Open shells are unrestricted, and so is a singlet where that lowers it. Each species has the spin that is lowest in ωB97M-V, which is the main method. ωB97M(2) is a double hybrid.", "CCSD(T)": "On restricted Hartree–Fock orbitals, in x2c-TZVPPall, plus MP2's change on going to x2c-QZVPPall with added diffuse functions. Hf to Hg instead have cc-pwCVTZ-PP and cc-pwCVQZ-PP, with core potentials. The valence is correlated, with any shells just under it, and the rest is frozen. It isn't extrapolated to a complete basis.", "thermal_terms": "An ideal gas at 1 bar, of rigid rotors with PBE0-D3(BJ)'s unscaled harmonic vibrations. The entropy of modes under about 100 cm⁻¹ is damped by Grimme's formula. Only one conformer counts, so entropies and free energies of floppy molecules are rough. All the methods share these terms, and the spin–orbit shift.", "charges_and_bond_orders": "Intrinsic charges and spin populations come from the DFT code's own form of intrinsic atomic orbitals, and bond orders are Wiberg–Mayer indices in similar orbitals.", "spin_orbit_coupling": "Its shift is that of self-consistent two-component PBE0, in a triple-zeta basis with spin–orbit core potentials on heavy atoms. A light degenerate radical has its first-order lowering instead, and a free F, Cl or Br atom has its hydride's shift plus that lowering (an atom's from the DFT code's built-in PBE atom)."}, "check_against_measurements": "This kind of step is unchecked, as the check had no such case. On 16 measured enthalpies of reductive elimination (of H2, CH4, SiH4 or a halogen, mostly from groups 13 and 14), ωB97M-V is off by a mean of 11 kJ/mol (3.7%), and passes the marks that were set beforehand.", "check_of_the_search": "Of 139 random reactions that were searched again, with 2.5 times the effort and other random starts, 0 of 263 species and 2 of 32 saddles came out over 4 kJ/mol lower. The largest fall in a barrier was 41 kJ/mol (13%). The reaction enthalpies moved by a mean of 0.1 kJ/mol (0.04%). That leaves out 1 whose repeat hadn't ended.", "products_less_reactants": {"enthalpy_at_298_K_kJ_per_mol": {"ωB97M-V": 83.7, "PBE0-D3(BJ)": 91.7, "r²SCAN-D4": 83.4, "ωB97M(2)": 87.4, "CCSD(T)": 87.6}, "agreement": "The 5 values agree on its sign. They span 8 kJ/mol, or 10% of ωB97M-V's.", "its_parts_kJ_per_mol": {"ωB97M-V electronic energy": 101.3, "spin–orbit shift": 0.0, "PBE0-D3(BJ) zero-point energy": -18.9, "heating to 298 K": 1.3}, "PBE0-D3(BJ)_entropy_at_298_K_J_per_mol_K": 162, "ωB97M-V_Gibbs_energy_at_1_bar_kJ_per_mol": {"298 K": 36, "500 K": 0, "700 K": -35}, "D3(BJ)_dispersion's_part_of_PBE0's_value_kJ_per_mol": 14.1}, "barrier": {"path": "One step, in the reactant's spin, in which a hydrogen moves from the ligand's β carbon to the centre, through a four-membered ring. No other mechanism was searched, and one may be faster.", "search": "It's the lowest found in 16 tries with the learned potential OrbMol-v2, refined in PBE0-D3(BJ). Only the potential's own saddle, which lies close by, was followed downhill to both sides.", "check_against_measurements": "This reaction counts as unchecked, as the check had too few cases like it. A check on 9 measured activation energies (of β-hydride elimination from alkyls of B, Al and Ga, and of the decay of SiH4, Si2H6 and GeH4) missed its marks, as only 5 gave a saddle in PBE0. With ωB97M-V added for such saddles, 9 of the same cases give one, and ωB97M-V is off by a mean of 10 kJ/mol (6.3%), and most on Si2H6, whose saddle lies under its products. Its changes between like molecules are 83% off, and too few are clear for a verdict.", "from_the_separate_reactants_to_the_saddle_without_tunnelling": {"enthalpy_at_298_K_kJ_per_mol": {"ωB97M-V": 133.5, "PBE0-D3(BJ)": 128.5, "r²SCAN-D4": 114.6, "ωB97M(2)": 132.6, "CCSD(T)": 133.1}, "agreement": "The 5 values agree on its sign. They span 19 kJ/mol, or 14% of ωB97M-V's.", "its_parts_kJ_per_mol": {"ωB97M-V electronic energy": 147.7, "spin–orbit shift": 0.2, "PBE0-D3(BJ) zero-point energy": -12.9, "heating to 298 K": -1.5}, "PBE0-D3(BJ)_entropy_at_298_K_J_per_mol_K": -21, "ωB97M-V_Gibbs_energy_at_1_bar_kJ_per_mol": {"298 K": 140, "500 K": 143, "700 K": 145}, "D3(BJ)_dispersion's_part_of_PBE0's_value_kJ_per_mol": -1.9}, "saddle_in_PBE0-D3(BJ)": {"imaginary_wavenumber_cm⁻¹": 812, "breaking": [{"bond": "C–H", "length_Å": 1.686, "order": 0.29}, {"bond": "In–C", "length_Å": 2.36, "order": 0.48}], "forming": [{"bond": "In–H", "length_Å": 1.871, "order": 0.52}], "moving_hydrogen's_intrinsic_charge_e": -0.15, "centre's_intrinsic_charge_e": 0.81, "atoms_Å": "In 0.000 0.000 0.000; C -0.223 0.205 2.129; H -1.003 -0.470 2.482; H 0.712 -0.043 2.631; H -0.502 1.226 2.388; C 1.167 0.844 -1.597; H 0.876 0.386 -2.543; H 1.003 1.919 -1.665; H 2.227 0.659 -1.428; C -1.670 -1.944 -2.335; C -1.391 -1.967 -0.859; C -2.550 -2.350 0.016; C -0.092 -2.318 -0.434; H -2.578 -1.388 -2.569; H -0.839 -1.512 -2.891; H -1.796 -2.978 -2.673; H -1.708 -0.319 -0.693; H -2.748 -3.417 -0.130; H -3.451 -1.791 -0.234; H -2.321 -2.196 1.070; H 0.026 -2.814 0.523; H 0.664 -2.519 -1.184"}}, "rates": {"method": "Transition-state theory for this one path, with no tunnelling or recrossing. It's capped where the step or its reverse would outrun the collisions of hard spheres 5 Å across. It's the forward rate alone, in the high-pressure limit, so a small molecule at a reactor's pressure can be far slower, and a surface far faster. The rates aren't checked against measurements, and an error of 10 kJ/mol changes one 8-fold at 300 °C. The methods share their entropies, whose error can be tenfold too, and isn't in the spread.", "200 °C": {"log10_of_the_rate_per_s": {"ωB97M-V": -2.7, "PBE0-D3(BJ)": -2.2, "r²SCAN-D4": -0.6, "ωB97M(2)": -2.6, "CCSD(T)": -2.7}, "spread_across_methods_in_powers_of_ten": 2.1, "in_ωB97M-V": {"set_by": "the saddle", "ΔH_kJ_per_mol": 133, "log10_of_the_prefactor_of_exp(−ΔH/RT)_per_s": 12.0}}, "300 °C": {"log10_of_the_rate_per_s": {"ωB97M-V": 0.0, "PBE0-D3(BJ)": 0.4, "r²SCAN-D4": 1.7, "ωB97M(2)": 0.1, "CCSD(T)": 0.0}, "spread_across_methods_in_powers_of_ten": 1.7, "in_ωB97M-V": {"set_by": "the saddle", "ΔH_kJ_per_mol": 133, "log10_of_the_prefactor_of_exp(−ΔH/RT)_per_s": 12.1}}, "400 °C": {"log10_of_the_rate_per_s": {"ωB97M-V": 1.9, "PBE0-D3(BJ)": 2.3, "r²SCAN-D4": 3.4, "ωB97M(2)": 2.0, "CCSD(T)": 1.9}, "spread_across_methods_in_powers_of_ten": 1.5, "in_ωB97M-V": {"set_by": "the saddle", "ΔH_kJ_per_mol": 133, "log10_of_the_prefactor_of_exp(−ΔH/RT)_per_s": 12.2}}}, "species": [{"species": "InMe2(iBu)", "name": "isobutyldimethylindium", "formula": "C6H15In", "spin": "singlet", "starts_relaxed": {"by the learned potential": 32, "by DFT, until clearly higher": 3}, "in_PBE0-D3(BJ)": {"bonds_to_the_centre": [{"ligand": "Me", "count": 2, "distances_Å": {"In–C": 2.168}, "bond_order": 0.85, "relaxed_force_constant_N_per_m": 183, "ligand's_intrinsic_charge_e": -0.33}, {"ligand": "iBu", "count": 1, "distances_Å": {"In–C": 2.18}, "bond_order": 0.83, "relaxed_force_constant_N_per_m": 173, "ligand's_intrinsic_charge_e": -0.29}], "angles_degrees": {"C–In–C": [118, 124]}, "centre's_charge_e": {"intrinsic": 0.95, "Bader": 1.22}, "dipole_moment_D": 0.4, "highest_filled_level_eV": -6.64, "orbital_gap_eV": 5.82, "zero_point_energy_kJ_per_mol": 501.7, "entropy_at_298_K_J_per_mol_K": 465, "strongest_harmonic_infrared_bands_[cm⁻¹,km/mol]": [[500, 48], [732, 78], [3029, 77], [3101, 82], [3114, 62]], "atoms_Å": "In 0.000 0.000 0.000; C 1.178 1.266 -1.307; H 0.679 2.232 -1.420; H 2.162 1.455 -0.876; H 1.300 0.828 -2.297; C 0.035 0.429 2.124; H 0.772 -0.219 2.606; H 0.320 1.464 2.311; H -0.932 0.234 2.590; C -1.334 -3.107 1.127; C -2.069 -2.417 -0.013; C -3.182 -1.528 0.520; C -1.114 -1.639 -0.909; H -2.013 -3.716 1.729; H -0.543 -3.759 0.751; H -0.874 -2.370 1.794; H -2.542 -3.203 -0.619; H -2.774 -0.743 1.166; H -3.902 -2.098 1.112; H -3.726 -1.043 -0.294; H -0.360 -2.307 -1.340; H -1.649 -1.208 -1.762"}}, {"species": "InHMe2", "name": "hydridodimethylindium", "formula": "C2H7In", "spin": "singlet", "starts_relaxed": {"by the learned potential": 16, "by DFT, until clearly higher": 1}, "in_PBE0-D3(BJ)": {"bonds_to_the_centre": [{"ligand": "H", "count": 1, "distances_Å": {"In–H": 1.738}, "bond_order": 0.9, "relaxed_force_constant_N_per_m": 178, "ligand's_intrinsic_charge_e": -0.2}, {"ligand": "Me", "count": 2, "distances_Å": {"In–C": 2.158}, "bond_order": 0.87, "relaxed_force_constant_N_per_m": 190, "ligand's_intrinsic_charge_e": -0.33}], "angles_degrees": {"C–In–C": [120], "C–In–H": [119, 121]}, "centre's_charge_e": {"intrinsic": 0.86, "Bader": 1.19}, "dipole_moment_D": 0.58, "highest_filled_level_eV": -7.2, "orbital_gap_eV": 5.99, "zero_point_energy_kJ_per_mol": 199.5, "entropy_at_298_K_J_per_mol_K": 337, "strongest_harmonic_infrared_bands_[cm⁻¹,km/mol]": [[330, 43], [450, 137], [707, 136], [740, 63], [1764, 290]], "atoms_Å": "In 0.000 0.000 0.000; H -0.787 -0.810 -1.321; C -1.087 1.377 1.258; H -1.017 1.059 2.300; H -0.637 2.370 1.189; H -2.137 1.447 0.980; C 2.093 -0.374 0.373; H 2.431 0.105 1.291; H 2.689 0.008 -0.460; H 2.279 -1.447 0.442"}}, {"species": "Me2C=CH2", "name": "isobutene", "formula": "C4H8", "smiles": "C=C(C)C", "spin": "singlet"}], "run_times": ["search over shapes, conformers and spins, with the learned potential OrbMol-v2, 3 runs (10 to 22 atoms): 18 to 242 s each on 4 vCPUs (AMD EPYC, Intel Xeon).", "PBE0-D3(BJ) relaxations and vibrations, in the DFT code (22 atoms): 390 s on 8 vCPUs (AMD EPYC).", "single points in four functionals, with PBE0's charges and bond orders, in the DFT code, 2 runs (22 atoms): 135 to 155 s each on 8 vCPUs (AMD EPYC).", "PBE0-D3(BJ) relaxations and vibrations, in the DFT code, 2 runs (10 to 12 atoms): 16 to 87 s each on 4 vCPUs (AMD EPYC).", "single points in four functionals, with PBE0's charges and bond orders, in the DFT code, 2 runs (10 to 12 atoms): 53 to 69 s each on 4 vCPUs (AMD EPYC).", "PBE0 single points without and with spin–orbit coupling, in the DFT code, 2 runs (22 atoms): 13 to 16 s each on 8 vCPUs (AMD EPYC).", "CCSD(T) in a triple-zeta basis, and MP2 in a quadruple-zeta one, in the DFT code, 2 runs (22 atoms): 253 to 303 s each on 32 vCPUs (AMD EPYC).", "PBE0 single points without and with spin–orbit coupling, in the DFT code, 2 runs (10 to 12 atoms): 4 to 8 s each on 4 vCPUs (AMD EPYC).", "CCSD(T) in a triple-zeta basis, and MP2 in a quadruple-zeta one, in the DFT code, 2 runs (10 to 12 atoms): 16 to 32 s each on 8 vCPUs (AMD EPYC).", "search for the saddle point, with the learned potential OrbMol-v2 (22 atoms): 463 s on 4 vCPUs (AMD EPYC).", "PBE0-D3(BJ) saddle search and vibrations, in the DFT code (22 atoms): 121 s on 8 vCPUs (AMD EPYC)."]}